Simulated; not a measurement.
{"property": "capture of carriers at a defect's level", "host": "α-Al₂O₃", "formula": "Al2O3", "space_group": "R-3c", "defect": "N on a site of O next to Zr on a site of Al", "symbol": "N_O–Zr_Al", "level": "(0/-1)", "series": ["Capture at the levels of N_O–Zr_Al in α-Al₂O₃", "Capture at the (0/-1) level of N_O in α-Al₂O₃, alone and with a neighbouring defect", "Capture at the (0/-1) level of Zr_Al in α-Al₂O₃, alone and with a neighbouring defect"], "method": "Every value is calculated by DFT, and not measured, in our plane-wave PAW DFT code. Each is under its method's name: the screened hybrid HSE06; DD-r²SCAN, which is r²SCAN with a share of 1/ε∞ = 0.322 of unscreened exact exchange; the middle-range hybrid HISS; or plain r²SCAN, whose gap is too narrow. The cell has 190 sites, on r²SCAN's lattice, with one mean-value k-point and smooth cutoffs centred on 510 eV (HSE06 and HISS) and 540 eV (DD-r²SCAN and r²SCAN). Each charge's start came from a search of many sites, shapes and spins in r²SCAN and HSE06, on an earlier build. HSE06 relaxed those starts. To find two states that a downhill path joins, one charge's structure is then given the other charge and relaxed. Each method relaxed both states at those spins, and followed each along the line through the minima, with closed shells kept unpolarised. Lower electronic states were searched for at both minima's structures, and not at the other points. The points take a looser SCF tolerance than the default, which moved a test's energy by under 0.2 meV. Where the carrier leaves its orbital on the defect, the difference of the two curves is extended as a straight line. Levels have Kumagai and Oba's correction (Phys. Rev. B 89, 195205), and count from that method's own band edges. The ions beyond the cell are added, as a second vibration that a point charge displaces, to the relaxation energies, Huang–Rhys factors, light, barriers and cross-sections. Cross-sections follow Alkauskas, Yan and Van de Walle (Phys. Rev. B 90, 075202), on each method's anharmonic curves. All take HSE06's electron–phonon coupling with the bands within 26 meV of the edge, uncorrected for the cell's charge, and a point charge's Sommerfeld factor at HSE06's harmonic mean mass. That analysis is by our own code. There is no spin–orbit coupling, dispersion term, vibrational entropy or narrowing of the gap by vibrations.", "lab_check": {"result": "This kind missed most of the marks that were set before it was compared with measurements. Only its levels passed. The figures are HSE06's, mostly for Si, Ge and GaN, and no gate oxide or silicon nitride was checked.", "levels": "Passed in HSE06 and DD-r²SCAN, and missed in the other two. 55 of 57 were found, and missed by 0.13 eV on average (10% of the gap), and by up to 0.67. DD-r²SCAN's missed by 0.13, HISS's by 0.18 and r²SCAN's by 0.28. Differences within a host missed by 0.14 eV, which is 90% of their mean size, though those over 0.2 eV had the right sign in 93% of pairs. The only three in oxides (Ga₂O₃ and ZnO) were all about 0.4 eV too shallow (34 to 71% of their depth). HSE06's gaps of GaN and AlN are 8% too narrow, and the other hybrids' 5 to 16% too wide. Oxides' gaps may be further off.", "relaxation_energies": "Missed. 20 were too large by 0.17 eV on average (53% of the measured mean), as an offset and not a factor, and the other hybrids' were larger still. In GaN about 0.07 eV of that comes from how the measured ones are defined. Changes within a host were good to 28%, and those over 0.1 eV had the right sign in 96% of pairs. Ten phonon energies were 37% too low, largely as they leave out the ions beyond the cell.", "light": "Missed. All 16 energies were too low, by 0.45 eV on average (17%; DD-r²SCAN's missed by 12% and HISS's by 11%) and by up to 1.3 in ZnO, though changes over 0.2 eV within a host all had the right sign. Ten widths in GaN were within 11% on average, but their order was unreliable.", "cross_sections": "Missed badly. 30 of 44 got a value. The 16 that release under three times their relaxation energy were off by a median factor of 10, and by up to 10⁵. The other 14 were off by a median factor of about 6,000, and by up to 10¹⁰ or more, nearly all too low, as were all 7 at attractive centres.", "barriers": "Missed. The cross-sections' own had a value for only 11, which missed by 0.02 eV on average, or as much as their size. Of the 16 classical barriers on the curves, 8 were under 0.1 eV, and the rest were 0.12 to 2.3 eV. So a high barrier or a small cross-section here doesn't show that the real capture is slow."}, "known_error": "A random sample, of 69 levels of 25 defects, was repeated in HSE06 in a cell about twice as large, at one k-point. In gaps over 2 eV the levels moved by 0.3% of the gap on average, the relaxation energies by 1.5% of their mean and the barriers by 5% of theirs. In narrower gaps those were 1.3%, 7% and 27%, the last mostly in a few cases. Cross-sections typically moved under twofold, but at worst by over 10⁵ (in Ge). By the later, fuller set of those repeats, about one in nine distances between the minima, and one in seven Huang–Rhys factors, moved by 10% or more. Searching 26 crossings in all coordinates changed their barriers by about 20% of their mean, and lowered 5 by over 0.1 eV. In a small cell, VASP's HSE06 repeated 172 sums of the two relaxation energies to 0.3% of their mean in the wider gaps, and to 0.5% in the narrower. In one more it ended in another electronic state, and was 55% higher. A barrier that rests on an extended curve is rough. Searching 61 defects again, with three times the random moves, found a lower state at 7 of their 183 stable charges (4%).", "definitions": "Q is the mass-weighted distance along the straight line from the higher charge's minimum (x = 0) to the lower's (x = 1). A charge's relaxation energy is its energy at the other's structure above its own minimum. Its phonon energy is from the cell's curvature along Q about that minimum, and its Huang–Rhys factor counts the phonons in its relaxation. A barrier on the curves is the least classical energy at which the two states meet, with the carrier at its band's edge. Tunnelling or a crossing off the line can make a real activation energy far lower, and a repulsive centre's field adds to it. Marcus's is (released − λ)²/4λ, for the mean relaxation energy λ, where the two are within twofold. A capture is inverted if it releases more than the final charge's relaxation energy. Light's energies are vertical ones, between the level and that band's edge. They're given where they lie in the gap and both charges keep the carrier on the defect, and don't show that it glows. A width is at half height, for a Gaussian. It takes one vibration along the line for all those in the cell, and so is narrower than they would give wherever soft and stiff ones both take part. A cross-section is for direct capture by many phonons alone, into one final structure, and is the coefficient over √(3kT/m), with the density-of-states mass. It leaves out capture through excited or hydrogen-like states, other vibrations, Auger capture and light, so a real one can be far larger. The carrier is taken to be in its band, though many oxides trap holes by themselves. A host's atom between the sites, with an empty site beside it, has sometimes just swung aside by about 1 Å, with its bonds whole. A small v is a vacancy.", "notes_with_values_in_HSE06_unless_they_name_another_method": ["Some of these results are doubtful; see the notes after them."], "band_gap_eV": {"HSE06": 8.11, "DD-r²SCAN": 10.15, "HISS": 9.45, "r²SCAN": 7.15}, "level_above_valence_band_eV": {"HSE06": 6.87, "DD-r²SCAN": 7.88, "HISS": 7.47, "r²SCAN": 6.14}, "distance_between_the_minima_u½Å": {"HSE06": 1.24, "DD-r²SCAN": 1.26, "HISS": 1.24, "r²SCAN": 1.25}, "longest_move_of_an_atom_Å": {"HSE06": 0.1, "DD-r²SCAN": 0.1, "HISS": 0.1, "r²SCAN": 0.1}, "part_of_each_relaxation_energy_from_ions_beyond_the_cell_eV": 0.39, "states": [{"charge": 0, "net_spin_μB": 0, "structure_in_HSE06": "One N lies on a 4-fold site of O, with 3 Al at 1.85 to 1.95 Å and 1 Zr at 2.01 Å. One Zr lies on a 6-fold site of Al, with 5 O at 1.98 to 2.17 Å and 1 N at 2.01 Å. Those two atoms are 2.01 Å apart.", "relaxation_energy_eV": {"HSE06": 1.14, "DD-r²SCAN": 1.2, "HISS": 1.2, "r²SCAN": 1.12}, "phonon_energy_meV": {"HSE06": 65, "DD-r²SCAN": 66, "HISS": 67, "r²SCAN": 64}, "Huang_Rhys_factor": {"HSE06": 15.0, "DD-r²SCAN": 16.0, "HISS": 16.0, "r²SCAN": 15.0}}, {"charge": -1, "net_spin_μB": 1, "structure_in_HSE06": "One N lies on a 4-fold site of O, with 3 Al at 1.83 to 1.92 Å and 1 Zr at 2.06 Å. One Zr lies on a 6-fold site of Al, with 1 N at 2.06 Å and 5 O at 2.07 to 2.22 Å. Those two atoms are 2.06 Å apart.", "relaxation_energy_eV": {"HSE06": 1.15, "DD-r²SCAN": 1.21, "HISS": 1.21, "r²SCAN": 1.13}, "phonon_energy_meV": {"HSE06": 64, "DD-r²SCAN": 65, "HISS": 66, "r²SCAN": 62}, "Huang_Rhys_factor": {"HSE06": 16.0, "DD-r²SCAN": 16.0, "HISS": 16.0, "r²SCAN": 15.0}}], "electron_capture": {"reaction": "N_O–Zr_Al(0) + e⁻ → N_O–Zr_Al(-1)", "centre": "neutral", "energy_released_eV": {"HSE06": 1.24, "DD-r²SCAN": 2.27, "HISS": 1.98, "r²SCAN": 1.01}, "barrier_on_the_curves_eV": {"HSE06": 0.0, "r²SCAN": 0.0}, "Marcus's_barrier_eV": {"HSE06": 0.0, "DD-r²SCAN": 0.24, "HISS": 0.12, "r²SCAN": 0.0}, "emitted_light_eV": {"HSE06": 0.09, "DD-r²SCAN": 1.06, "HISS": 0.77}, "its_width_at_0_K_eV": {"DD-r²SCAN": 0.74}, "absorbed_light_that_frees_the_carrier_eV": {"HSE06": 2.39, "DD-r²SCAN": 3.47, "HISS": 3.17, "r²SCAN": 2.13}, "direct_multiphonon_cross_section_at_300_K_cm²": {"HSE06": 2.3e-15, "DD-r²SCAN": 4.7e-17, "HISS": 2.8e-16, "r²SCAN": 2.1e-15}, "its_range_among_the_hybrids_in_decades": 1.7, "in_HSE06": {"coupling_eV_per_u½Å": 0.038, "coupling_taken_at": "N_O–Zr_Al(-1)", "Sommerfeld_factor_at_300_K": 1.0, "coefficient_at_300_K_cm³_per_s": 4.3e-08, "cross_section_cm²": {"150 K": 3.3e-15, "450 K": 1.7e-15}, "its_activation_energy_near_300_K_eV": -0.02}}, "hole_capture": {"reaction": "N_O–Zr_Al(-1) + h⁺ → N_O–Zr_Al(0)", "centre": "attractive", "energy_released_eV": {"HSE06": 6.87, "DD-r²SCAN": 7.88, "HISS": 7.47, "r²SCAN": 6.14}, "barrier_on_the_curves_eV": {"HSE06": "over 2.5", "DD-r²SCAN": "over 2.5", "HISS": "over 2.5", "r²SCAN": "over 2.5"}, "Marcus's_barrier_eV": {"HSE06": "over 2.5", "DD-r²SCAN": "over 2.5", "HISS": "over 2.5", "r²SCAN": "over 2.5"}, "emitted_light_eV": {"HSE06": 5.73, "DD-r²SCAN": 6.68, "HISS": 6.27, "r²SCAN": 5.02}, "its_width_at_0_K_eV": {"HSE06": 0.7, "DD-r²SCAN": 0.72, "HISS": 0.72, "r²SCAN": 0.69}, "absorbed_light_that_frees_the_carrier_eV": {"HSE06": 8.03, "DD-r²SCAN": 9.09, "HISS": 8.68}, "doubts_on_the_cross_section": "In HSE06 the capture releases over three times its relaxation energy, where one vibration gives far too little, and other routes usually take over. An attractive centre often captures much faster through its hydrogen-like states.", "direct_multiphonon_cross_section_at_300_K_cm²": {"HSE06": "under 1e-24", "DD-r²SCAN": "under 1e-24", "HISS": "under 1e-24", "r²SCAN": "under 1e-24"}, "in_HSE06": {"coupling_eV_per_u½Å": 0.031, "coupling_taken_at": "N_O–Zr_Al(0)", "Sommerfeld_factor_at_300_K": 15.0}}, "agreement_between_methods": {"the_level_lies": {"in the gap's upper half": "HSE06, DD-r²SCAN, HISS and r²SCAN"}, "the_lower_barrier_on_the_curves_is": {"the electron's": "HSE06, DD-r²SCAN, HISS and r²SCAN"}, "the_electron's_capture_is": {"inverted": "HSE06, DD-r²SCAN and HISS", "not inverted": "r²SCAN"}, "the_hole's_capture_is": {"inverted": "HSE06, DD-r²SCAN, HISS and r²SCAN"}, "range_of_λ_among_the_hybrids_as_percent_of_its_mean": 5}, "atoms_in_HSE06": {"orbital_that_takes_the_carrier": "By Löwdin's projections at x = 0.5 and one k-point, which can make like atoms differ, it has 83% on Zr1 (mostly d), and 0% on the half of the atoms that is furthest from the defect.", "bonds_and_near_distances_that_change_most_Å_from_0_to_-1": ["O1–Zr1 1.983 → 2.093", "O2–Zr1 1.999 → 2.088", "O1–Al2 2.072 → 1.986", "O4–Zr1 2.159 → 2.223", "N1–Zr1 2.007 → 2.063", "Al4–O2 2.008 → 1.953"], "columns": "atom | place at x = 0, in Å from the defect's middle | move to x = 1, in Å | moments at x = 0 and 1, in μB | Bader charges likewise", "nearest_atoms": ["N1 | -0.36 0.59 0.73 | 0.00 0.00 0.01 | 0.00 0.00 | -2.18 -2.25", "Zr1 | 0.36 -0.59 -0.73 | 0.06 -0.04 0.00 | 0.00 0.68 | 2.63 2.12", "Al1 | 0.41 2.08 1.51 | 0.00 -0.02 -0.01 | 0.00 0.00 | 2.57 2.57", "Al2 | -2.03 0.75 -0.10 | 0.04 -0.03 -0.03 | 0.00 0.01 | 2.57 2.57", "Al3 | 0.41 -0.62 2.04 | 0.00 -0.01 -0.04 | 0.00 0.01 | 2.57 2.57", "O1 | -1.44 -0.58 -1.57 | -0.06 0.04 -0.01 | 0.00 0.05 | -1.60 -1.67", "O2 | 1.45 0.87 -1.55 | 0.05 0.08 -0.01 | 0.00 0.05 | -1.61 -1.68", "O3 | 1.23 -2.30 -1.51 | 0.02 -0.05 -0.02 | 0.00 0.01 | -1.64 -1.66", "O4 | -0.30 -2.05 0.72 | -0.03 -0.04 0.05 | 0.00 0.03 | -1.65 -1.68", "O5 | 1.98 -0.64 0.71 | 0.05 0.02 0.05 | 0.00 0.03 | -1.65 -1.68", "Al4 | 2.88 0.75 -0.14 | -0.04 -0.01 -0.01 | 0.00 0.02 | 2.59 2.59"]}, "curves_in_HSE06": {"columns": "x | Q in u½Å | the cell's energy in eV above its own minimum, of N_O–Zr_Al(0) | of N_O–Zr_Al(-1). Brackets mark a point that the curve leaves out, as one charge's electrons are changing their state there or before it, and a dash one that wasn't obtained.", "points": ["-1.77 | -2.19 | 2.607 | –", "-1.31 | -1.62 | 1.407 | –", "-0.87 | -1.07 | 0.607 | (2.329)", "-0.43 | -0.53 | 0.145 | 1.548", "0.00 | 0.00 | 0.000 | 0.760", "0.25 | 0.31 | 0.048 | 0.425", "0.50 | 0.62 | 0.191 | 0.188", "0.75 | 0.93 | 0.426 | 0.047", "1.00 | 1.24 | 0.750 | 0.000", "1.43 | 1.77 | 1.516 | 0.137", "1.91 | 2.36 | 2.638 | 0.595", "2.40 | 2.96 | 4.095 | 1.395", "2.92 | 3.60 | 5.957 | 2.594"]}, "host_crystal": {"primitive_cell_Å": ["-4.7596 0.0000 0.0000", "2.3798 -4.1219 0.0000", "-2.3798 1.3740 4.3321"], "supercell_matrix": [[-2, -3, -1], [0, 2, -1], [3, 0, -1]], "nearest_image_Å": 12.7, "means_over_directions_in_r²SCAN": {"optical_permittivity": 3.1, "static_permittivity": 10.1, "mean_longitudinal_optical_phonon_meV": 108}, "masses_of_one_band_and_valley_in_HSE06": {"electron": {"density_of_states": 0.38, "harmonic_mean": 0.38}, "hole": {"density_of_states": 2.1, "harmonic_mean": 0.9}}}, "notes_on_the_results": {"notes_with_values_in_HSE06_unless_they_name_another_method": ["This N_O–Zr_Al(0) lies 0.03 eV above the lowest that was found at that charge. The level between the two charges' lowest states is at 6.90 eV from the valence band's edge."]}, "run_times": ["HSE06 relaxation and search for lower electronic states in our DFT code, 3 runs (190 atoms): 25 to 38 s each on one H100.", "HSE06 in our DFT code: both charges' relaxations, the points of both curves, and the searches for lower electronic states (190 atoms): 200 s on one H100.", "HSE06 relaxation of the perfect supercell, and band edges in the primitive cell, in our DFT code (190 atoms): 22 s on one H200.", "HSE06 electron–phonon couplings with the band edges in our DFT code (190 atoms): 150 s on one H100.", "DD-r²SCAN in our DFT code: both charges' relaxations, the points of both curves, and the searches for lower electronic states (190 atoms): 230 s on one H100.", "DD-r²SCAN relaxation of the perfect supercell, and band edges in the primitive cell, in our DFT code (190 atoms): 14 s on one H200.", "HISS in our DFT code: both charges' relaxations, the points of both curves, and the searches for lower electronic states (190 atoms): 225 s on one H100.", "HISS relaxation of the perfect supercell, and band edges in the primitive cell, in our DFT code (190 atoms): 28 s on one H200.", "r²SCAN in our DFT code: both charges' relaxations, the points of both curves, and the searches for lower electronic states (190 atoms): 577 s on 32 vCPUs (Intel Xeon 6975P-C).", "r²SCAN relaxation of the perfect supercell, and band edges in the primitive cell, in our DFT code (190 atoms): 12 s on 32 vCPUs (AMD EPYC)."]}